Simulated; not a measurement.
{"formula": "Na2PuGeSe4", "space_group": "P2/m", "property": "magnetic ground state among collinear orders", "method": {"name": "r²SCAN+rVV10", "program": "dft", "known_error": "On compounds of Ce, Yb and the actinides in our tests, it told rightly whether a magnet has a net moment or is an antiferromagnet in 29 of 41, and gave moments to 30 of 43 that have no magnetic order."}, "notes": ["The moments are spins alone, and a site's is that within a sphere whose radius is about 0.4 of its atom's shortest bond.", "A label such as Se2 counts that element's sites, in the structure's order.", "The values with spin–orbit coupling rest on a further run, with no atom moved and the spins started along c. All the others leave it out. A small change in an actinide's spin doesn't show that the coupling matters little.", "A partly filled 5f shell has several states in r²SCAN, and a calculation can end in one that is up to 0.1 eV per atom above the lowest, with another gap and another ranking of the magnetic orders.", "The moments on plutonium are the spins alone, without the orbital moment, which opposes the spin and is usually as large or larger. The real moments on plutonium, and their order, may be quite different, or they may vanish. With five 5f electrons plutonium's real moment is about 1 μB at most, and with six it is zero, so a larger spin here doesn't mean a larger real moment.", "r²SCAN puts the filled 5f levels of plutonium too high and the empty ones too low, so the real gap may be much wider than r²SCAN's."], "caution": "Some of these results are doubtful; see the notes after them.", "values": {"magnetic_order": "antiferromagnetic", "kind_of_order_is_decided_in_this_method": true, "net_moment_μB_per_formula_unit": 0.0, "site_moments_μB": {"Pu": [4.3, -4.3], "Se2": [0.1, -0.1]}, "with_spin_orbit": {"sizes_of_spin_moments_μB": {"Pu": 4.01}}, "without_it_on_the_same_k_points": {"sizes_of_spin_moments_μB": {"Pu": 4.3}}, "list_of_orders": [{"order": "the ground state's order (spins opposed in all of the Pu–Pu pairs at 4.12 Å, all at 7.11 Å and none at 7.14 Å)", "energy_meV_per_magnetic_atom": -33}, {"order": "spins opposed in all of the Pu–Pu pairs at 4.12 Å, all at 7.11 Å and all at 7.14 Å", "energy_meV_per_magnetic_atom": -33}, {"order": "spins opposed in all of the Pu–Pu pairs at 4.12 Å, none at 7.11 Å and all at 7.14 Å", "energy_meV_per_magnetic_atom": -27}, {"order": "spins opposed in all of the Pu–Pu pairs at 4.12 Å, none at 7.11 Å and none at 7.14 Å", "energy_meV_per_magnetic_atom": -27}, {"order": "parallel spins", "energy_meV_per_magnetic_atom": 0}]}, "structure": {"cell": {"a": 7.112, "b": 4.114, "c": 7.143, "beta": 108.94}, "sites": [["Na", "1a", 0, 0, 0], ["Na", "1e", 0.5, 0.5, 0], ["Pu", "1f", 0, 0.5, 0.5], ["Ge", "1g", 0.5, 0, 0.5], ["Se", "2m", 0.2464, 0, 0.7294], ["Se", "2n", 0.2566, 0.5, 0.2759]], "relaxed_in": "r²SCAN+rVV10", "starting_structure": "a calculated one from the Alexandria database"}, "ground_state": {"method": "r²SCAN+rVV10", "program": "dft", "energy_above_hull_meV_per_atom": 74}, "notes_on_the_results": {"notes": ["By their coarse meshes of k-points, the list's energies can be several meV off.", "Spins are opposed in all of the Pu–Pu pairs at 4.11 Å. The spins form alternating (110) layers, 3.5 Å apart.", "This is the lowest state found from eight collinear starts. The list's distances and energies, per Pu, are from rougher runs with fewer k-points, on the structure relaxed from parallel spins. With the two compared states relaxed and with the full k-points, this state lies 9.0 meV per Pu below parallel spins. The list leaves out further states, from −7.6 up. In the list, the state at 0 is a metal.", "The list's differences are far larger than the final runs', so its states probably have other fillings of the orbitals, and those differences aren't couplings of the spins."]}}